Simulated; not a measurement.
{"formula": "SiSe2", "space_group": "Ibam", "property": "point defect", "of": {"defect": "Se on Si's site"}, "method": {"name": "r²SCAN+rVV10 supercell at one k-point, searched from several starting structures in PBEsol, corrected for its size, and set against HSE06's band edges", "program": "VASP 6.6.1, with our DFT code for the band edges and the permittivity, and pydefect 0.10.1 for the correction", "known_error": "This sort of defect wasn't checked systematically, but donors' levels deeper than 0.1 eV were 0.4 eV from measured ones on average, and anion vacancies' 0.6 eV; formation energies were 0.5 eV off for Schottky and Frenkel pairs, nearly all in halides, and a like calculation of neutral oxygen vacancies was 0.8 eV off."}, "notes": ["Charges from +2 to −2 were calculated, in a supercell of 48 atoms whose images lie 11.7 Å apart. There, at one mean-value k-point, away from Γ, VASP relaxed twelve defect structures with PBEsol, and then, with r²SCAN+rVV10, the best at each charge that the defect held. A relaxation stops, often at its first step in the second functional, once it is predicted to gain under 4 meV more in the first or 8 meV in the second, and that gain is counted. One that runs out of steps may have up to 50 meV left. The size correction (after Kumagai and Oba) uses a static permittivity of 4.3 to 9.2 by axis.", "Only the nearest neighbours are listed, so longer bonds may be left out.", "The remaining notes are on the crystal's structure and ground state.", "A real form can lie above another if it is made at high pressure or temperature. DFT can also misrank two forms, as r²SCAN puts rutile above anatase, and hcp Co above bcc.", "The gap in r²SCAN+rVV10 is typically 20 to 30% too narrow, by our tests."], "caution": "Some of these results are doubtful; see the notes after them.", "values": {"stable_charges": null, "transition_levels": null, "formation_energy_with_fermi_level_at_valence_band_top_eV": null, "formation_energy_with_fermi_level_in_mid_gap_eV": null}, "structure": {"cell": {"a": 5.999, "b": 9.57, "c": 5.849}, "sites": [["Si", "4a", 0, 0, 0.25], ["Se", "8j", 0.2146, 0.1244, 0]], "relaxed_in": "r²SCAN+rVV10", "starting_structure": "a measured one from the Crystallography Open Database"}, "ground_state": {"method": "r²SCAN+rVV10", "program": "our DFT code", "energy_above_hull_meV_per_atom": 15, "magnetic_order": "none"}, "notes_on_the_results": {"notes": ["The band edges are HSE06's, by our DFT code, 2.6 eV apart. Aligned by the mean electrostatic potential, HSE06's valence-band top lies 0.34 eV below r²SCAN+rVV10's, and its conduction-band bottom 0.27 eV above r²SCAN+rVV10's, whose gap is 2.01 eV with the supercell's settings. Unless it is said below, a deep level stays put while those edges move, so its depth changes by that edge's shift.", "The defect's levels aren't settled, since at a charge of +2 and −2 the whole cell rearranged. Started from the same rearrangement, the perfect supercell gains nothing that matters in PBEsol, so the rearrangement is the defect's own, and reaches too far for this cell.", "The study goes on without counting those runs of the defect, so none of the numbers below is settled. That leaves no calculated state at a charge of +2 and −2, though one there may be stable. It may lie far lower, so any formation energy below may be far too high, and any charge beyond those that were calculated is a guess. As the Fermi level rises through the gap, the defect's charge goes from 0 to −1. (0/−1) lies 1.73 eV above the valence-band top and 0.89 eV below the conduction-band bottom.", "At a charge of 0, it has 4 Se at 2.44 to 2.59 Å, where Si had 4 Se at 2.28 Å. At a charge of −1, with one unpaired electron and 86% of the atoms' spin on two Se, it has 3 Se at 2.39 to 2.76 Å, where Si had 4 Se at 2.28 Å (of which 1 Se is now 3.12 Å away), and lies 1.2 Å off the site, and 3 Se atoms have moved 0.7 to 0.8 Å off their sites.", "Formation energy, not settled: 1.61 eV with the Fermi level in mid-gap (1.61 eV at the valence-band top and 0.72 eV at the conduction-band bottom), under the conditions of growth that favour the defect most, with chemical potentials, counted from the elements at 0 K, of 0.00 eV for Se and −1.47 eV for Si, in equilibrium with elemental Se. Under the conditions that favour it least, it costs 2.20 eV more.", "At a charge of −1 the defect can capture a hole from the valence-band top, which frees 1.73 eV. Its luminescence isn't settled, since its levels aren't, so these numbers are only for information. The atoms then move, by 17.6 amu^½ Å in mass-weighted distance, and give 0.92 eV to phonons, so the emission peaks at 0.80 eV. Of that relaxation, 0.07 eV is the correction for the cell's size, mostly for the ions' polarisation beyond it. The motion and its forces are only those within the cell. By the forces that set off that motion, the phonons' mean energy is 12 meV, and so the Huang–Rhys factor is 78. That makes the band 0.25 eV wide at half its height in the cold, and 0.52 eV at 300 K. The two states' parabolas cross 0.17 eV up, which is the classical barrier to capture without light. Any error in HSE06's gap passes into these energies.", "At a charge of +2, −1 and −2 at least one starting structure didn't settle, or rearranged the whole cell, and is left out.", "These further numbers aren't settled. States at a charge of +2 and −2 aren't counted, since the whole cell rearranged. If they are counted, then by r²SCAN+rVV10's own states, at +2, 0, −1 and −2, (−1/−2) lies 0.63 eV below the conduction-band bottom, and the uncounted state at a charge of +2 misses being stable by 1.04 eV. A carrier in a wide orbital is counted from its band edge there, and moves with it from r²SCAN to HSE06. The energy of so spread a hole depends on the cell. At its one k-point, the perfect crystal's highest filled level lies 0.09 eV below the valence-band top.", "The remaining notes are on the crystal's structure and ground state.", "The crystal lies 15 meV per atom above another structure of this formula, one built by analogy with a form of SiS₂, in space group P2_1/c, whose strongest bonds, judged by their lengths, form layers."]}, "run_times": {"this_property": ["Our DFT code, r²SCAN single point, 2 runs (6 atoms): 4 s (72 k-points) and 8 s (245 k-points) on 4 vCPUs (Intel Xeon 6975P-C).", "Our DFT code, r²SCAN single point with band energies, 3 runs (6 atoms): from 4 s (5×5×5 k-mesh, bands at 4 k-points) to 15 s (72 k-points, bands at 78 k-points) on 4 vCPUs, summing to 25 s.", "Our DFT code, HSE06 single point with band energies (6 atoms, 4×4×4 k-mesh, bands at 2 k-points): 30 s on 16 vCPUs (Intel Xeon).", "Our DFT code, r²SCAN DFPT Γ-point phonons, permittivity and Born charges with their ground state (6 atoms, 5×5×5 k-mesh, further k-points of its own for the field's response): 60 s on 4 vCPUs (Intel Xeon Platinum 8488C).", "pydefect, finite-size charge corrections, 13 runs: 2 to 3 s each on 4 vCPUs, summing to 27 s.", "Its runs, timed or not, include those on the perfect crystal, and any on an element, but not those behind its hull of competing phases."]}}